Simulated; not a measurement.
{"formula": "LiN3", "space_group": "C2/m", "property": "Seebeck coefficient against doping and temperature", "of": {"carriers": "electrons"}, "method": {"name": "Boltzmann equation at a constant relaxation time, on HSE06's bands with spin–orbit coupling, as our own script fitted them to its levels and r²SCAN's", "program": "The DFT code and BoltzTraP2 26.3.1", "known_error": "In our only tests with gaps over 1 eV in r²SCAN, on three oxides and TiCoSb, whose gaps reach 2.2 eV, it fell short of all 14 measured coefficients, typically by a third."}, "notes": ["BoltzTraP2 interpolated the bands from 565 k-points that symmetry leaves distinct, and misses further points near the edges by about 1 meV.", "Each mass is that of one parabolic band with as many electrons and the same conductivity or Seebeck coefficient.", "The values without an axis are for grains of all orientations side by side. In so low a symmetry the axes are the conductivity's principal ones, which are found anew at each doping and temperature.", "While one sign of carrier conducts, the coefficient depends on how the relaxation time changes with energy, and not on its length. The second set of values has scattering in proportion to the density of states, which in doped crystals missed measurements by more, nearly always falling short, and sometimes had the wrong sign.", "Doping only moves the Fermi level in the static crystal's bands, which is crude at 10²¹ per cm³. Phonon drag and polarons are left out, and whether the crystal can be so doped or so heated isn't calculated.", "The remaining notes are on the crystal's structure and ground state.", "r²SCAN makes azides too stable beside N₂. So an azide can seem stable though the real one would release energy by giving off N₂.", "The gap in r²SCAN is typically 20 to 30% too narrow, by our tests."], "values": {"net_doping_per_cm3": [1e+18, 1e+19, 1e+20, 1e+21], "seebeck_coefficient_microvolt_per_K": {"300 K": [-588, -390, -202, -87], "600 K": [-708, -511, -318, -161], "900 K": [-786, -588, -392, -213]}, "seebeck_coefficient_with_scattering_by_density_of_states_microvolt_per_K": {"300 K": [-533, -336, -152, -7], "600 K": [-621, -423, -228, -63], "900 K": [-684, -486, -290, -115]}, "seebeck_coefficient_by_axis_microvolt_per_K": {"best conducting": {"300 K": [-587, -390, -202, -80], "600 K": [-701, -503, -309, -150], "900 K": [-773, -575, -379, -199]}, "second": {"300 K": [-587, -390, -202, -91], "600 K": [-713, -516, -323, -169], "900 K": [-793, -595, -399, -220]}, "third": {"300 K": [-595, -398, -214, -134], "600 K": [-766, -569, -378, -218], "900 K": [-854, -656, -459, -272]}}, "conductivity_over_relaxation_time_1e18_per_ohm_m_s": {"300 K": [0.023, 0.23, 2.2, 20], "600 K": [0.021, 0.21, 2.0, 19], "900 K": [0.018, 0.18, 1.8, 17]}, "conductivity_over_relaxation_time_by_axis_1e18_per_ohm_m_s": {"best conducting": {"300 K": [0.053, 0.53, 5.2, 46], "600 K": [0.047, 0.47, 4.6, 40], "900 K": [0.039, 0.39, 3.9, 35]}, "second": {"300 K": [0.011, 0.1, 1.0, 9.5], "600 K": [0.0097, 0.097, 0.96, 9.0], "900 K": [0.0088, 0.088, 0.88, 8.4]}, "third": {"300 K": [0.0047, 0.047, 0.47, 5.7], "600 K": [0.0055, 0.055, 0.56, 6.6], "900 K": [0.0066, 0.066, 0.67, 7.2]}}, "fermi_level_above_the_conduction_band_bottom_eV": {"300 K": [-0.11, -0.05, 0.02, 0.15], "600 K": [-0.29, -0.17, -0.04, 0.12], "900 K": [-0.49, -0.31, -0.13, 0.07]}, "conductivity_mass_in_electron_masses": {"300 K": [1.2, 1.2, 1.3, 1.4], "600 K": [1.4, 1.4, 1.4, 1.5], "900 K": [1.5, 1.5, 1.6, 1.7]}, "seebeck_mass_in_electron_masses": {"300 K": [2.1, 2.1, 2.1, 3.0], "600 K": [2.6, 2.7, 2.7, 3.4], "900 K": [3.2, 3.2, 3.3, 3.6]}, "highest_power_factor_over_relaxation_time_1e10_W_per_m_K2_s": {"300 K": 15, "600 K": 48, "900 K": 76}, "doping_at_that_power_factor_per_cm3": {"300 K": 1e+21, "600 K": 1e+21, "900 K": 1e+21}, "seebeck_coefficient_at_that_power_factor_microvolt_per_K": {"300 K": -87, "600 K": -161, "900 K": -213}, "with_a_coefficient_of_at_least_100_microvolt_per_K": {"highest_power_factor_over_relaxation_time_1e10_W_per_m_K2_s": {"300 K": 12}, "doping_at_that_power_factor_per_cm3": {"300 K": 6e+20}, "seebeck_coefficient_at_that_power_factor_microvolt_per_K": {"300 K": -101}}, "gap_of_these_bands_eV": 5.02}, "structure": {"cell": {"a": 5.541, "b": 3.296, "c": 4.849, "beta": 105.03}, "sites": [["Li", "2a", 0, 0, 0], ["N", "2d", 0, 0.5, 0.5], ["N", "4i", 0.3849, 0, 0.2605]], "relaxed_in": "r²SCAN", "starting_structure": "a calculated one from the Materials Project"}, "ground_state": {"method": "r²SCAN", "program": "dft", "energy_above_hull_meV_per_atom": 52, "magnetic_order": "none"}, "notes_on_the_results": {"notes": ["The bands are r²SCAN's, corrected by a fit to HSE06's own levels at 92 k-points. Near the edges the fit misses a point that is left out of it by about 1 meV, on average.", "The bands have a gap of 5.02 eV, against a gap of 4.14 eV in r²SCAN with spin–orbit coupling.", "Within 0.3 eV of their bottom, the conduction bands have minima at the zone-boundary point k = (1, 0, −0.5) (one valley) and at the zone-boundary point k = (0.5, 0.5, −0.5) (2 valleys, 0.15 eV higher). Here k is in the reciprocal axes of the conventional cell. Valleys with a barrier of under 15 meV between them count as one.", "The highest power factor is sought among the dopings of 10¹⁷ to 10²¹ per cm³ that give the coefficient the carriers' own sign, and leave the Fermi level within 0.5 eV of the gap. At 300, 600 and 900 K it is still rising at one of those limits. At 300 K its coefficient is under 100 μV/K in size, so the carriers' own conduction of heat would leave a poor thermoelectric."]}, "run_times": {"this_property": ["r²SCAN+SOC single point with band energies, 2 runs (4 atoms, 196 k-points): 7 s (bands at 277 k-points) and 9 s (bands at 270 k-points) on 16 vCPUs (Intel Xeon).", "r²SCAN+SOC single point with band energies, 3 runs (4 atoms, 196 k-points): from 9 s (bands at 44 k-points) to 9 s (bands at 32 k-points) on 4 vCPUs (Intel Xeon), summing to 27 s.", "Gaussian-process model of a hybrid's correction to the bands, 3 runs: 1 s each on 4 vCPUs, summing to 3 s.", "HSE06+SOC single point with band energies, 2 runs (4 atoms, 147 k-points, light settings): 13 s (bands at 20 k-points) and 16 s (bands at 28 k-points) on 16 vCPUs (Intel Xeon).", "BoltzTraP2, band interpolation and Boltzmann transport (4 atoms, 4 bands, 565 irreducible k-points): 27 s on 4 vCPUs (AMD EPYC).", "BoltzTraP2, band interpolation and search for valleys (4 atoms, 4 bands, 565 irreducible k-points): 21 s on 4 vCPUs (AMD EPYC).", "Together these used 17 vCPU-minutes."]}}